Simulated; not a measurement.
{"formula": "La2RhIrGa4", "space_group": "Amm2", "property": "plasma frequency and Fermi velocity", "method": {"name": "r²SCAN", "program": "The DFT code and BoltzTraP2 26.3.1", "known_error": "In our tests on 28 metals, its plasma frequencies missed the measured ones by 13% in the median and were mostly too high, most of all in the magnets Fe and FeSn, at 1.7 and 2.6 times the measured."}, "notes": ["BoltzTraP2 interpolated the bands from 1540 irreducible k-points. The sums over the Fermi surface are at 300 K, without spin–orbit coupling. The plasma frequency is Drude's, unscreened. All electrons are taken to have one mean free path λ, which isn't calculated. Correlations that make electrons heavier are left out."], "structure": {"cell": {"a": 7.283, "b": 4.229, "c": 10.521}, "sites": [["La", "2a", 0, 0, 0], ["La", "2b", 0.5, 0, 0.1254], ["Rh", "2a", 0, 0, 0.271], ["Ir", "2b", 0.5, 0, 0.8496], ["Ga", "4c", 0.1944, 0, 0.7217], ["Ga", "4c", 0.3043, 0, 0.4016]], "relaxed_in": "r²SCAN", "starting_structure": "a calculated one from the Open Quantum Materials Database"}, "values": {"plasma_frequency_eV": 3.75, "rms_fermi_velocity_1e5_m_per_s": 4.18, "resistivity_times_mean_free_path_1e-16_ohm_m2": 15.7, "lowest_plasma_frequency_eV": 3.48, "highest_plasma_frequency_eV": 3.87, "resistivity_times_mean_free_path_along_best_axis_1e-16_ohm_m2": 14.6, "resistivity_times_mean_free_path_along_worst_axis_1e-16_ohm_m2": 17.3}, "ground_state": {"method": "r²SCAN", "program": "dft", "energy_above_hull_meV_per_atom": 52, "magnetic_order": "none"}, "notes_on_the_results": {"notes": ["The plasma frequency is 3.87 eV along b, 3.87 along a and 3.48 along c, with a root mean square of 3.75. On their own k-mesh, these sums have 0.62 states per eV and atom at the Fermi level.", "The resistivity times λ is 14.6 × 10⁻¹⁶ Ω m² along a, 15.6 along b and 17.3 along c, with a harmonic mean of 15.7."]}, "run_times": {"this_property": ["r²SCAN single point with band energies (8 atoms, 288 k-points, bands at 102 k-points): 28 s on 4 vCPUs (AMD EPYC).", "r²SCAN single point with band energies, 6 runs (8 atoms, 288 k-points): from 13 s (bands at 228 k-points) to 61 s (bands at 1,540 k-points) on 16 vCPUs (AMD EPYC), summing to 2.8 min.", "BoltzTraP2, band interpolation and Boltzmann transport, 4 runs (8 atoms, 5 bands): from 4 s (102 irreducible k-points) to 17 s (1,540 irreducible k-points) on 4 vCPUs (AMD EPYC), summing to 34 s.", "Together these used 49 vCPU-minutes."]}}